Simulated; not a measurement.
{"material": "amorphous Ga₅₃Sn₃₄Si₁₃ oxide", "family": "amorphous oxide semiconductors", "design": {"base": "Ga", "second": "Si", "second_percent": 13, "third": "Sn", "third_percent": 34, "fourth": null, "fourth_percent": 0}, "nominal_atomic_percent": {"Ga": 19.38, "O": 63.44, "Si": 4.75, "Sn": 12.43}, "method": "One cell of this glass, which learned potentials quenched from the melt and DFT then relaxed. One cell's values scatter about the glass's. Springs kept the hot anions from pairing. So fast a quench leaves more disorder than a real glass has, and the composition may really crystallise or unmix. VASP then calculated the cells in r²SCAN+rVV10 at one k-point, without spin. A cell counts as relaxed if no force is over 0.15 eV/Å. A learned potential proposes how the ions follow a strain or a field, and directions in which it slides are pinned. That can leave one cell's modulus a fifth too high. The moduli are Voigt's averages, an upper bound. Neighbours are counted within 1.32 times the cation's usual distance to its three nearest anions, and their means are over the cations. The mean bond length averages each kind of bond's median. The formation energy is from the elements' crystals and molecules, whose runs had their own cutoff and k-meshes, with no correction. The electrons' responses are plain r²SCAN's. The spectrum is of independent electrons on a finer mesh, with the empty bands raised by HSE06's shift. Tauc's line is fitted where α is 30,000 to 200,000 per cm, and no gap is given where it ends well below the cells' lowest transitions. The index is at 633 nm, from ε∞ in a finite field, with that spectrum's dispersion.", "check_against_measurements": {"summary": "Against measurements on dense films and bulk glasses of oxides and oxynitrides, this method's mean error, and its root-mean-square error in a change, were: density 1% low and 5% (45 cases); Young's modulus 18% low and 21% (29 cases); index 1% high and 3% (34 cases); dielectric constant κ 3% low and 37% (76 cases); Tauc gap 13% low and 23% (31 cases, and 1 with no value). Over amorphous materials of all sorts, they were 1% high and 2% for 50 bond lengths, and 1% high and 13% for 53 coordination numbers. No formation energy or thermal conductivity was compared.", "properties": {"density": {"bar": "met", "least_change_taken_as_resolved": "12%"}, "Young's modulus": {"bar": "missed, with an error in a change of 21% (23% among films), against a bar of 11% and 64% for predicting no change", "least_change_taken_as_resolved": "26%"}, "refractive index": {"bar": "missed, with an error in a change of 4.1% among films, against a bar of 3.5% and 19% for predicting no change", "least_change_taken_as_resolved": "7%"}, "dielectric constant κ": {"bar": "missed, with an error in a change of 37% (45% among films), against a bar of 15% and 90% for predicting no change", "least_change_taken_as_resolved": "57%"}, "mean bond length": {"bar": "missed, with an error in a change of 2.7% among films, against a bar of 2% and 22% for predicting no change", "least_change_taken_as_resolved": "4%"}, "mean coordination number": {"bar": "missed, with an error in a change of 13% (15% among films), against a bar of 10% and 69% for predicting no change", "least_change_taken_as_resolved": "17%"}}}, "atoms_in_the_cell": {"Ga": 20, "O": 64, "Si": 4, "Sn": 13}, "density_g_per_cm3": 5.116, "youngs_modulus_gpa": 100.381, "mean_coordination": 4.838, "mean_bond_length_angstrom": 1.933, "formation_energy_ev_per_atom": -1.984, "bulk_modulus_gpa": 85.815, "shear_modulus_gpa": 38.459, "failures": [], "structure_from_the_learned_potential": {"cubic_cell_side_angstrom": 10.98, "positions_angstrom": {"Ga": [[5.578, 0.215, 1.621], [5.668, 2.988, 10.819], [1.586, 4.224, 0.942], [8.387, 4.798, 2.783], [1.371, 6.248, 6.08], [1.233, 3.158, 6.988], [7.565, 8.946, 0.18], [0.35, 5.185, 9.126], [0.828, 0.202, 7.614], [3.112, 6.248, 3.011], [9.636, 9.839, 2.463], [4.656, 9.095, 10.184], [8.636, 4.256, 10.445], [3.825, 10.661, 7.443], [8.341, 6.424, 8.895], [8.774, 0.758, 7.014], [5.761, 5.041, 4.53], [9.974, 10.074, 9.87], [0.313, 2.159, 10.063], [6.22, 10.047, 5.471]], "O": [[5.348, 4.743, 0.259], [10.13, 0.764, 10.685], [4.614, 9.529, 6.21], [0.927, 1.49, 6.31], [8.173, 9.684, 9.409], [9.462, 5.094, 4.256], [0.939, 2.649, 3.792], [10.88, 7.488, 5.58], [0.293, 3.401, 8.593], [9.316, 1.296, 5.304], [7.423, 4.768, 9.033], [8.064, 2.208, 7.78], [2.911, 3.694, 7.298], [4.56, 3.647, 4.298], [7.094, 7.983, 1.921], [2.102, 9.892, 7.389], [3.909, 1.203, 6.525], [6.033, 8.529, 4.446], [7.444, 10.199, 6.905], [8.401, 7.431, 4.115], [7.456, 7.253, 10.378], [7.487, 2.705, 10.832], [3.079, 5.293, 1.493], [3.546, 8.071, 2.867], [7.101, 3.117, 5.114], [2.781, 7.333, 6.619], [6.328, 0.754, 4.874], [10.048, 3.208, 0.072], [10.83, 10.159, 5.313], [10.067, 10.962, 8.046], [9.223, 9.527, 0.713], [4.35, 6.277, 4.444], [3.119, 10.261, 0.533], [3.203, 7.886, 9.67], [9.773, 5.718, 9.854], [8.024, 9.869, 3.479], [4.319, 5.345, 8.762], [9.743, 0.712, 2.726], [6.627, 5.404, 2.936], [4.896, 7.357, 0.379], [1.553, 1.022, 9.159], [8.729, 3.003, 2.69], [2.034, 9.013, 4.597], [0.3, 8.899, 9.482], [1.782, 5.215, 10.319], [8.255, 5.251, 1.015], [0.638, 4.542, 5.936], [1.366, 0.144, 2.867], [6.946, 5.596, 5.888], [4.745, 1.619, 0.697], [4.569, 10.71, 3.044], [0.846, 6.453, 7.925], [10.848, 8.667, 3.115], [5.994, 9.939, 0.304], [1.805, 2.486, 0.275], [8.119, 7.738, 7.564], [0.249, 4.795, 1.97], [7.197, 1.036, 2.052], [4.316, 2.757, 9.459], [9.188, 5.295, 7.223], [1.683, 6.017, 4.146], [4.153, 10.753, 9.227], [5.49, 3.522, 7.209], [5.827, 8.801, 8.642]], "Si": [[7.335, 8.408, 3.464], [7.315, 9.08, 8.162], [4.199, 3.847, 8.209], [0.401, 8.791, 4.636]], "Sn": [[8.914, 1.758, 1.026], [7.543, 3.979, 7.1], [5.146, 2.306, 5.548], [7.93, 1.584, 3.906], [0.255, 0.926, 4.353], [3.824, 8.112, 5.044], [2.83, 9.935, 2.506], [0.366, 4.48, 3.89], [3.16, 1.077, 10.472], [6.502, 6.248, 0.967], [8.884, 6.5, 5.715], [3.691, 5.995, 10.519], [1.749, 8.172, 8.387]]}}, "structure_relaxed_by_dft": {"cubic_cell_side_angstrom": 10.976, "positions_angstrom": {"Ga": [[5.584, 0.209, 1.624], [5.679, 2.986, 10.814], [1.554, 4.216, 0.946], [8.4, 4.825, 2.79], [1.38, 6.231, 6.08], [1.234, 3.133, 6.988], [7.564, 8.937, 0.175], [0.34, 5.17, 9.109], [0.823, 0.171, 7.598], [3.106, 6.245, 3.009], [9.639, 9.828, 2.461], [4.664, 9.076, 10.166], [8.643, 4.255, 10.45], [3.831, 10.655, 7.438], [8.333, 6.418, 8.888], [8.75, 0.754, 7.002], [5.768, 5.047, 4.532], [9.96, 10.073, 9.858], [0.316, 2.147, 10.054], [6.219, 10.05, 5.429]], "O": [[5.343, 4.737, 0.274], [10.124, 0.764, 10.688], [4.614, 9.538, 6.185], [0.949, 1.467, 6.291], [8.156, 9.682, 9.392], [9.457, 5.092, 4.285], [0.922, 2.647, 3.766], [10.87, 7.484, 5.592], [0.267, 3.38, 8.58], [9.309, 1.305, 5.294], [7.407, 4.757, 9.033], [8.011, 2.201, 7.759], [2.899, 3.713, 7.307], [4.552, 3.651, 4.289], [7.099, 7.985, 1.913], [2.115, 9.87, 7.38], [3.908, 1.219, 6.534], [6.034, 8.504, 4.438], [7.443, 10.197, 6.881], [8.412, 7.417, 4.103], [7.443, 7.244, 10.365], [7.505, 2.697, 10.836], [3.059, 5.285, 1.489], [3.53, 8.071, 2.861], [7.098, 3.146, 5.101], [2.802, 7.31, 6.632], [6.323, 0.774, 4.862], [10.075, 3.218, 0.097], [10.824, 10.152, 5.332], [10.051, 0.008, 8.051], [9.234, 9.507, 0.704], [4.344, 6.271, 4.448], [3.113, 10.276, 0.543], [3.188, 7.872, 9.687], [9.768, 5.72, 9.852], [8.022, 9.868, 3.491], [4.323, 5.356, 8.774], [9.757, 0.713, 2.721], [6.628, 5.422, 2.935], [4.891, 7.354, 0.384], [1.565, 1.015, 9.142], [8.732, 3.017, 2.693], [2.034, 8.989, 4.624], [0.312, 8.925, 9.434], [1.774, 5.194, 10.307], [8.258, 5.26, 1.016], [0.631, 4.523, 5.939], [1.379, 0.142, 2.897], [6.944, 5.622, 5.9], [4.75, 1.615, 0.697], [4.577, 10.7, 3.062], [0.834, 6.449, 7.916], [10.854, 8.66, 3.121], [5.995, 9.933, 0.297], [1.812, 2.475, 0.279], [8.134, 7.744, 7.545], [0.227, 4.823, 1.985], [7.205, 1.035, 2.053], [4.319, 2.76, 9.452], [9.185, 5.287, 7.228], [1.674, 6.017, 4.149], [4.16, 10.746, 9.229], [5.481, 3.541, 7.197], [5.816, 8.788, 8.609]], "Si": [[7.339, 8.399, 3.459], [7.309, 9.077, 8.135], [4.198, 3.86, 8.209], [0.401, 8.783, 4.649]], "Sn": [[8.93, 1.766, 1.041], [7.533, 3.989, 7.1], [5.138, 2.316, 5.544], [7.922, 1.608, 3.903], [0.249, 0.925, 4.357], [3.821, 8.101, 5.05], [2.835, 9.935, 2.507], [0.358, 4.479, 3.901], [3.168, 1.082, 10.461], [6.502, 6.246, 0.968], [8.884, 6.518, 5.731], [3.682, 5.983, 10.53], [1.761, 8.152, 8.374]]}}, "run_times": ["melt and quench on the learned potential PET-MAD-S 1.6 (with VASP's single points, to correct its pressure), 6 runs (101 to 104 atoms): 2,836 to 6,854 s each on 16 vCPUs (AMD EPYC, Intel Xeon).", "r²SCAN+rVV10 relaxation in VASP, 6 runs (101 to 104 atoms): 757 to 2,087 s each on 16 vCPUs (AMD EPYC, Intel Xeon).", "r²SCAN response to a field in VASP, 4 runs (101 to 104 atoms): 1,706 to 2,991 s each on 16 vCPUs (AMD EPYC).", "r²SCAN+rVV10 force constants in VASP, 4 runs (101 to 104 atoms): 1,046 to 2,015 s each on 16 vCPUs (AMD EPYC, Intel Xeon).", "r²SCAN+rVV10 elastic constants in VASP, 6 runs (101 to 104 atoms): 1,858 to 4,086 s each on 16 vCPUs (AMD EPYC, Intel Xeon).", "HSE06 levels in VASP, 4 runs (101 to 104 atoms): 159 to 361 s each on 16 vCPUs (AMD EPYC, Intel Xeon).", "r²SCAN optical spectrum in VASP, 4 runs (101 to 104 atoms): 1,200 to 2,372 s each on 16 vCPUs (AMD EPYC, Intel Xeon)."]}